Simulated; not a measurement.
{"formula": "SiC", "crystal": "3C-SiC", "space_group": "F-43m", "property": "how much a point defect lowers the lattice thermal conductivity", "of": {"defect": "Cr on Si's site", "site": "4a (0, 0, 0)", "charge": 2, "unpaired_electrons": 0, "guest's_distance_from_that_site_in_r²SCAN_Å": 0.0, "masses_amu": {"Cr": 52.0, "Si": 28.1}, "1e20_per_cm3_as_percent_of_the_atoms": 0.1}, "series": ["Defects on Si's site in 3C-SiC, at a charge of +2, as scatterers of heat", "Cr on Si's site in 3C-SiC, at each charge, as a scatterer of heat", "Cr on Si's site in different crystals, at a charge of +2, as a scatterer of heat"], "method": {"programs": "VASP 6.6.1 for the forces, phono3py 4.13 for three-phonon scattering and the Boltzmann equation, FourPhonon 1.3 for four-phonon scattering, and our own scripts for the sum over the three lowest branches, isotope scattering (by Tamura's formula), relaxations, force constants and T-matrix", "steps": ["The defect's spin and starting structure were taken from a separate search of ours in VASP, among several structures. By that search's energies in r²SCAN, set against HSE06's band edges, this is its stable charge for Fermi levels from 0 to 0.15 eV above the valence-band top, in a gap of 2.23 eV.", "It was relaxed in r²SCAN in supercells of 64 and 216 sites, and from r²SCAN's structure in HSE06 and in PBEsol in 64, each at that method's own lattice constants, in a uniform background charge. Since one k-point can distort a defect in the small supercell, r²SCAN relaxed it there with 4 symmetric ones, and the force that one alone then leaves was taken out of the other two methods' relaxations. Its distances and stretching constants are given for the large supercell in r²SCAN, and for the small one in the other two.", "In each of those, force constants were calculated for the guest and its first neighbours, and for any far-moved or spin-bearing atoms and their neighbours, by moves of ±0.02 Å, with symmetry used for equivalent atoms. In r²SCAN's small supercell that was done for the nearest 17 atoms, out to about the second neighbours, and every method takes the outer ones' part from there. HSE06 and PBEsol take the change from the small supercell to the large one from r²SCAN. Further out, to about 8 Å, the change in the force constants comes from the defect's strain and the pure crystal's third-order constants.", "Each phonon's rate of scattering is the T-matrix's, which holds to all orders for one defect in an endless crystal (after Mingo and others, 2010). It's averaged over the defect's orientations, multiplied by the concentration, and added to the phonon's other rates. A rate that is given for a frequency is a weighted mean over the phonons within about 12% of it, each scaled to it as the fourth power (or within about 20% and as the square, for the pure crystal's). So near a sharp resonance it can be far from the rate at that very frequency. Mass and bonds interfere, so their separate parts don't add up to the whole. A resonance here is a frequency at which one scattering channel's phase shift rises through an odd multiple of π/2, where that channel scatters as strongly as it can. It may be sharp or very broad, and is counted only if the shift goes on by at least 0.1π before it falls back. The shifts are found with the crystal's spectrum smoothed over about 0.2% of its highest frequency, so a resonance that needs a sharper feature of that spectrum, such as a flat band's edge, isn't counted. In 200 tests on coarser grids of frequencies and wavevectors, 96% gave the same result within 3%. In the others the lowest resonance moved by up to 60%, or was found on only one grid.", "The pure crystal was relaxed in each method, at 0 K and with no thermal expansion. HSE06's was relaxed in r²SCAN with the hybrid's change in the forces and stress added, as found in a supercell of 64 atoms.", "Its harmonic force constants come from moving each atom by ±0.02 Å, in r²SCAN in a supercell of 216 atoms. HSE06's and PBEsol's are those, plus the method's own difference from r²SCAN in 64 atoms. Each supercell has one k-point, away from Γ, and a cutoff of 420 eV. The dipoles' long-range part has VASP's Born charges in PBEsol, and the electronic permittivity in r²SCAN from our DFT code. It's multiplied by 1.02 in HSE06 and 0.92 in PBEsol, as fitted to their distant force constants.", "Its third- and fourth-order constants were fitted to the forces in small, randomly shaken supercells, in r²SCAN and in PBEsol. HSE06 has no fit of its own. It takes r²SCAN's, with the third order multiplied by 1.02, the ratio of the two methods' cubic forces in one shaken supercell.", "The conductivity is the lattice's alone, with three-phonon, four-phonon and natural isotope scattering, and is a mean over directions unless one is named. Relaxation times were summed over a mesh of 29,791 wavevectors, except in the three lowest branches, which our own script summed over 6,000 distinct ones that crowd towards Γ. There the three- and four-phonon rates are interpolated, with the three-phonon ones near Γ calculated on meshes two and four times as fine. For longer waves than were calculated, both are taken to fall as the square of the frequency. What the full solution of the Boltzmann equation adds to the relaxation times' result was taken from a mesh of 9,261 wavevectors, and the tunnelling between branches was added."], "known_error": "This method missed our pass mark against measurements at 300 K. For 11 impurities that give few free carriers, r²SCAN's added thermal resistivity is typically off by a factor of 1.6, either way, where the mark was 1.5. The worst three are off by 2.5 to 3, and the conductivity itself typically by 22%. Of 21 pairs of their samples that differ clearly, 15 are in the right order. A twelfth impurity gave no result. It's much worse for dopants that give free carriers. For five in Si, 3C-SiC and GaN, the measured added resistivity is typically four times r²SCAN's, and can be far more, probably because the carriers' own scattering is left out. So these values aren't those of a crystal with that many free carriers. The change in the force constants is cut off beyond the nearest atoms, in every method alike. Against r²SCAN's own forces for a frozen sound wave, on ten dopants, that put the bonds' part of the scattering off by about 10% in the middle of the acoustic band, and by a typical factor of 1.5 (2.7 at worst) at the lowest frequencies tested, either way. Against published calculations of 12 defects, r²SCAN's added resistivity is within 40% for nine. For three shallow dopants it's about two to four times smaller than theirs, which we haven't explained."}, "results": {"r²SCAN": {"mean_conductivity_at_300_K_without_free_carriers_W_per_m_K": {"pure": 477, "1e17 per cm³": 476, "1e18 per cm³": 469, "1e19 per cm³": 416, "1e20 per cm³": 257, "1e21 per cm³": 108}, "defects_per_cm3_that_lower_it_by": {"a tenth": 7.3e+18, "half": 1.3e+20}, "with_1e20_defects_per_cm3": {"fall_at_300_K_percent": 46, "added_thermal_resistivity_at_300_K_m_K_per_kW": 1.8, "conductivity_at_300_K_with_part_of_the_scattering_W_per_m_K": {"the change of mass alone": 316, "the change of the bonds alone": 330}, "other_conductivities_W_per_m_K": {"at 200 K": {"pure": 921, "with_defects": 408}, "at 400 K": {"pure": 317, "with_defects": 192}, "at 600 K": {"pure": 190, "with_defects": 131}, "with boundaries that limit free paths to 20 nm, at 300 K": {"pure": 37.9, "with_defects": 29.7}, "with boundaries that limit free paths to 100 nm, at 300 K": {"pure": 115, "with_defects": 66.8}, "with boundaries that limit free paths to 1000 nm, at 300 K": {"pure": 282, "with_defects": 131}}, "below_which_half_of_the_heat_is_carried_by_relaxation_times_at_300_K": {"frequency_THz": {"pure": 5.7}, "free_path_nm": {"pure": 470}}, "mean_scattering_rates_of_phonons_at_300_K_per_ns": {"2 THz": {"by_the_defects": 0.17, "by_their_mass_alone": 0.051, "by_their_bonds_alone": 0.12, "in_the_pure_crystal": 1.9}, "3 THz": {"by_the_defects": 0.92, "by_their_mass_alone": 0.3, "by_their_bonds_alone": 0.62, "in_the_pure_crystal": 9.2}, "4 THz": {"by_the_defects": 3.2, "by_their_mass_alone": 1.2, "by_their_bonds_alone": 1.9, "in_the_pure_crystal": 8.1}, "6 THz": {"by_the_defects": 27, "by_their_mass_alone": 14, "by_their_bonds_alone": 8.5, "in_the_pure_crystal": 25}, "8 THz": {"by_the_defects": 130, "by_their_mass_alone": 79, "by_their_bonds_alone": 24, "in_the_pure_crystal": 28}, "12 THz": {"by_the_defects": 93, "by_their_mass_alone": 37, "by_their_bonds_alone": 63, "in_the_pure_crystal": 100}}}, "lowest_resonance": "none up to 13 THz, below which over 90% of the pure crystal's heat is carried", "the_guest's_neighbours": [{"to": "4 C", "distance_Å": 1.86, "stretching_constant_eV_per_Å2": 13.2}], "Si's_neighbours_in_the_pure_crystal": [{"to": "4 C", "distance_Å": 1.89, "stretching_constant_eV_per_Å2": 10.0}], "principal_stiffnesses_against_moving_that_atom_alone_eV_per_Å2": {"Cr": [30.1, 30.1, 30.1], "Si in the pure crystal": [26.3, 26.3, 26.3]}}, "HSE06": {"mean_conductivity_at_300_K_without_free_carriers_W_per_m_K": {"pure": 517, "1e17 per cm³": 516, "1e18 per cm³": 508, "1e19 per cm³": 449, "1e20 per cm³": 270, "1e21 per cm³": 110}, "defects_per_cm3_that_lower_it_by": {"a tenth": 7.1e+18, "half": 1.1e+20}, "with_1e20_defects_per_cm3": {"fall_at_300_K_percent": 48, "added_thermal_resistivity_at_300_K_m_K_per_kW": 1.8, "conductivity_at_300_K_with_part_of_the_scattering_W_per_m_K": {"the change of mass alone": 336, "the change of the bonds alone": 349}, "other_conductivities_W_per_m_K": {"at 200 K": {"pure": 986, "with_defects": 423}, "at 400 K": {"pure": 344, "with_defects": 204}, "at 600 K": {"pure": 207, "with_defects": 141}, "with boundaries that limit free paths to 20 nm, at 300 K": {"pure": 39.1, "with_defects": 30.7}, "with boundaries that limit free paths to 100 nm, at 300 K": {"pure": 121, "with_defects": 70.0}, "with boundaries that limit free paths to 1000 nm, at 300 K": {"pure": 305, "with_defects": 139}}, "below_which_half_of_the_heat_is_carried_by_relaxation_times_at_300_K": {"frequency_THz": {"pure": 5.8}, "free_path_nm": {"pure": 510}}, "mean_scattering_rates_of_phonons_at_300_K_per_ns": {"2 THz": {"by_the_defects": 0.18, "by_their_mass_alone": 0.051, "by_their_bonds_alone": 0.13, "in_the_pure_crystal": 1.9}, "3 THz": {"by_the_defects": 0.95, "by_their_mass_alone": 0.3, "by_their_bonds_alone": 0.65, "in_the_pure_crystal": 8.5}, "4 THz": {"by_the_defects": 3.3, "by_their_mass_alone": 1.2, "by_their_bonds_alone": 2.0, "in_the_pure_crystal": 7.4}, "6 THz": {"by_the_defects": 28, "by_their_mass_alone": 14, "by_their_bonds_alone": 8.8, "in_the_pure_crystal": 22}, "8 THz": {"by_the_defects": 120, "by_their_mass_alone": 77, "by_their_bonds_alone": 24, "in_the_pure_crystal": 28}, "12 THz": {"by_the_defects": 90, "by_their_mass_alone": 37, "by_their_bonds_alone": 61, "in_the_pure_crystal": 91}}}, "lowest_resonance": "none up to 13 THz, below which over 90% of the pure crystal's heat is carried", "the_guest's_neighbours": [{"to": "4 C", "distance_Å": 1.84, "stretching_constant_eV_per_Å2": 13.3}], "Si's_neighbours_in_the_pure_crystal": [{"to": "4 C", "distance_Å": 1.88, "stretching_constant_eV_per_Å2": 10.5}], "principal_stiffnesses_against_moving_that_atom_alone_eV_per_Å2": {"Cr": [31.0, 31.0, 31.0], "Si in the pure crystal": [27.0, 27.0, 27.0]}}, "PBEsol": {"mean_conductivity_at_300_K_without_free_carriers_W_per_m_K": {"pure": 463, "1e17 per cm³": 462, "1e18 per cm³": 455, "1e19 per cm³": 403, "1e20 per cm³": 239, "1e21 per cm³": 96.4}, "defects_per_cm3_that_lower_it_by": {"a tenth": 7.2e+18, "half": 1.1e+20}, "with_1e20_defects_per_cm3": {"fall_at_300_K_percent": 48, "added_thermal_resistivity_at_300_K_m_K_per_kW": 2.0, "conductivity_at_300_K_with_part_of_the_scattering_W_per_m_K": {"the change of mass alone": 306, "the change of the bonds alone": 303}, "other_conductivities_W_per_m_K": {"at 200 K": {"pure": 892, "with_defects": 377}, "at 400 K": {"pure": 306, "with_defects": 180}, "at 600 K": {"pure": 182, "with_defects": 124}, "with boundaries that limit free paths to 20 nm, at 300 K": {"pure": 37.5, "with_defects": 29.1}, "with boundaries that limit free paths to 100 nm, at 300 K": {"pure": 113, "with_defects": 64.8}, "with boundaries that limit free paths to 1000 nm, at 300 K": {"pure": 279, "with_defects": 127}}, "below_which_half_of_the_heat_is_carried_by_relaxation_times_at_300_K": {"frequency_THz": {"pure": 5.5}, "free_path_nm": {"pure": 510}}, "mean_scattering_rates_of_phonons_at_300_K_per_ns": {"2 THz": {"by_the_defects": 0.22, "by_their_mass_alone": 0.06, "by_their_bonds_alone": 0.16, "in_the_pure_crystal": 2.6}, "3 THz": {"by_the_defects": 1.2, "by_their_mass_alone": 0.36, "by_their_bonds_alone": 0.84, "in_the_pure_crystal": 8.7}, "4 THz": {"by_the_defects": 4.2, "by_their_mass_alone": 1.5, "by_their_bonds_alone": 2.7, "in_the_pure_crystal": 7.2}, "6 THz": {"by_the_defects": 42, "by_their_mass_alone": 19, "by_their_bonds_alone": 12, "in_the_pure_crystal": 25}, "8 THz": {"by_the_defects": 120, "by_their_mass_alone": 71, "by_their_bonds_alone": 34, "in_the_pure_crystal": 32}, "12 THz": {"by_the_defects": 110, "by_their_mass_alone": 33, "by_their_bonds_alone": 71, "in_the_pure_crystal": 100}}}, "lowest_resonance": "none up to 13 THz, below which over 90% of the pure crystal's heat is carried", "the_guest's_neighbours": [{"to": "4 C", "distance_Å": 1.86, "stretching_constant_eV_per_Å2": 13.5}], "Si's_neighbours_in_the_pure_crystal": [{"to": "4 C", "distance_Å": 1.89, "stretching_constant_eV_per_Å2": 10.1}], "principal_stiffnesses_against_moving_that_atom_alone_eV_per_Å2": {"Cr": [29.5, 29.5, 29.5], "Si in the pure crystal": [25.2, 25.2, 25.2]}}}, "agreement": "At 300 K, 1e20 of these defects per cm³ lower the mean conductivity by 46% in r²SCAN, 48% in HSE06 and 48% in PBEsol. So the methods agree closely on the added resistivity, whose largest value is 1.14 times the smallest. Beside that of the Si that it replaces, the guest's mean stiffness is 14% higher in r²SCAN, 15% higher in HSE06 and 17% higher in PBEsol. In every method the changes of mass and of the bonds scatter about equally. None of them has a resonance in the range that was searched.", "structure": {"host": {"cell_in_Å": {"r²SCAN": {"a": 4.354}, "HSE06": {"a": 4.344}, "PBEsol": {"a": 4.358}}, "sites_in_r²SCAN": [["Si", "4a", 0.0, 0.0, 0.0], ["C", "4c", 0.25, 0.25, 0.25]], "starting_structure": "a measured one from the Crystallography Open Database"}, "the_guest's_place_in_r²SCAN_as_fractions_of_the_cell": [0.0, 0.0, 0.0], "nearby_atoms_in_r²SCAN_in_Å_from_the_guest_with_x_along_a_and_y_in_the_plane_of_a_and_b": [["Cr", 0.0, 0.0, 0.0], ["C", 1.07, 1.07, 1.08], ["C", -1.07, -1.07, 1.07], ["C", -1.08, 1.07, -1.07], ["C", 1.07, -1.08, -1.07], ["Si", 2.2, 2.2, -0.03], ["Si", -2.2, -2.2, -0.03], ["Si", -2.2, -0.03, -2.2], ["Si", 0.03, 2.2, -2.2], ["Si", 2.2, -0.03, 2.2], ["Si", 0.03, -2.2, 2.2], ["Si", 2.2, -2.2, 0.03], ["Si", -0.03, -2.2, -2.2], ["Si", 2.2, 0.03, -2.2], ["Si", -2.2, 2.2, 0.03], ["Si", -2.2, 0.03, 2.2], ["Si", -0.03, 2.2, 2.2]]}, "notes": {"on all the methods": ["These values are for this defect alone, spread at random, with no clusters or precipitates. The higher concentrations may be far more than the crystal can dissolve.", "A charged defect comes with free carriers or with other defects that balance its charge, and their own scattering is left out, as is any heat that carriers conduct. For a shallow dopant, the free carriers can scatter more than the dopant does.", "The charge's pull on the ions is included only within the supercell. In 16 tests in r²SCAN, carrying it on to 11 Å by Coulomb's law typically raised the added resistivity by about 10% (from −4 to +21%), so it's probably a little low here, unless other charges screen that pull. The rates at the lowest frequencies typically rose by half, and at most nearly threefold, while some others fell. In 56 more tests it moved the lowest resonance by over 10% in about a tenth, and at most by a factor of two.", "Spin–orbit coupling is left out.", "In r²SCAN, the added resistivity at 1e20 per cm³ changes by 4.2% without the finest mesh of wavevectors, by relaxation times, and by 6.3% if the second neighbours' own force constants come from the strain alone.", "In the small supercell, one k-point leaves a force of up to 0.22 eV/Å in r²SCAN on the structure that was relaxed with several. So the defect feels its periodic images strongly there, and the other methods' differences from r²SCAN are less sure.", "The pure crystal's own force constants and scattering rates were calculated once beforehand, in 93 core-hours, which the runs below leave out.", "VASP prints its BRMIX warning once in a charged cell's first, rough run, since that starts from neutral atoms' density. That one is harmless."]}, "run_times": ["r²SCAN relaxation in VASP, 2 runs (64 to 216 atoms): 634 to 854 s each on 32 vCPUs (AMD EPYC, Intel Xeon).", "r²SCAN relaxation in VASP (64 atoms): 96 s on 16 vCPUs (AMD EPYC).", "r²SCAN force constants in VASP (64 atoms): 578 s on 16 vCPUs (Intel Xeon).", "the change in the force constants, and the supercell's stability, 4 runs: 1 to 3 s each on 4 vCPUs (AMD EPYC, Intel Xeon).", "r²SCAN force constants in VASP, 2 runs (216 atoms): 1,189 to 2,280 s each on 32 vCPUs (AMD EPYC).", "the T-matrix, and the Boltzmann equation in phono3py, 3 runs: 289 to 354 s each on 16 vCPUs (AMD EPYC, Intel Xeon).", "the scattering's phase shifts, for any resonances, 3 runs: 71 to 102 s each on 16 vCPUs (AMD EPYC).", "HSE06 relaxation in VASP (64 atoms): 1,324 s on 16 vCPUs (AMD EPYC).", "HSE06 force constants in VASP (64 atoms): 2,499 s on 16 vCPUs (AMD EPYC).", "PBEsol relaxation in VASP (64 atoms): 162 s on 16 vCPUs (AMD EPYC).", "PBEsol force constants in VASP (64 atoms): 745 s on 16 vCPUs (AMD EPYC)."]}